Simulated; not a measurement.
{"material": "amorphous Sb₁₇Ge₁₅Te₄₇S₂₁", "nominal_atomic_percent": {"Ge": 15.0, "S": 21.0, "Sb": 17.0, "Te": 47.0}, "how_its_cells_were_made": "A learned potential (a NEP) cooled 6 melts of about 100 atoms (starting temperature 1200 K) at 0.7 K/ps, under 0.3 GPa, and another, PET-MAD, annealed them. VASP, in r²SCAN+rVV10 without spin, then relaxed each glass's atoms and volume at 0 K. The melts were cooled under a load, which was chosen to bring six trial glasses near their measured densities. So fast a quench leaves more disorder than a real glass has, and the composition may really crystallise or unmix.", "cell": "Number 3 of 6. One cell's values scatter about the glass's.", "atoms_in_the_cell": {"Ge": 15, "S": 21, "Sb": 16, "Te": 46}, "structure": {"method": "A learned potential's quench, last relaxed in r²SCAN+rVV10 by our DFT code.", "cubic_cell_side_angstrom": 14.807, "positions_angstrom": {"Ge": [[0.45, 6.64, 14.38], [6.15, 3.22, 4.48], [8.86, 12.74, 9.14], [8.94, 10.89, 3.03], [3.31, 12.84, 13.54], [9.17, 5.3, 7.83], [2.42, 13.27, 5.55], [2.98, 9.19, 0.77], [13.04, 12.83, 14.38], [5.45, 14.19, 10.29], [13.16, 3.45, 1.77], [11.12, 0.18, 11.84], [3.58, 5.1, 9.88], [9.39, 1.73, 8.8], [11.19, 14.79, 1.61]], "S": [[0.1, 7.78, 5.62], [10.73, 11.7, 2.02], [11.47, 2.28, 0.74], [13.46, 14.34, 1.12], [5.78, 5.29, 9.48], [2.13, 5.17, 14.23], [5.09, 13.62, 14.63], [13.61, 10.76, 0.25], [5.2, 3.86, 6.42], [3.55, 2.04, 14.23], [1.04, 8.09, 1.23], [4.36, 2.35, 3.5], [5.53, 13.07, 8.34], [8.22, 3.27, 7.62], [3.47, 6.58, 11.56], [14.43, 10.53, 9.78], [13.02, 1.3, 12.23], [1.67, 13.7, 14.76], [14.23, 12.95, 12.48], [8.65, 14.67, 7.85], [6.97, 11.14, 1.99]], "Sb": [[3.43, 0.18, 1.11], [5.75, 7.3, 10.93], [14.54, 9.96, 4.48], [5.3, 0.26, 6.89], [9.22, 8.56, 6.1], [12.72, 11.33, 11.34], [5.94, 9.29, 3.26], [14.35, 12.21, 7.92], [9.31, 3.63, 1.73], [1.24, 2.85, 14.09], [11.53, 9.64, 0.86], [11.78, 3.28, 11.35], [0.32, 6.2, 3.75], [3.04, 3.66, 5.23], [11.89, 7.28, 9.43], [4.79, 5.03, 1.16]], "Te": [[0.12, 8.14, 12.23], [8.9, 8.29, 3.18], [0.77, 2.53, 2.07], [6.76, 10.4, 5.96], [7.41, 1.9, 0.56], [13.89, 0.13, 5.26], [14.03, 4.91, 10.76], [7.78, 14.79, 2.62], [5.13, 7.73, 0.34], [2.44, 0.51, 7.2], [10.25, 9.68, 9.07], [8.8, 12.23, 5.26], [2.05, 5.87, 7.87], [9.69, 5.78, 10.34], [6.59, 4.6, 13.56], [8.25, 1.69, 4.74], [12.21, 7.72, 12.37], [12.54, 10.79, 6.28], [1.89, 11.04, 6.83], [9.07, 5.47, 14.39], [6.76, 10.62, 11.91], [11.32, 14.53, 4.43], [0.51, 3.19, 9.04], [3.27, 10.68, 2.85], [3.05, 10.3, 13.2], [12.97, 5.37, 14.76], [12.07, 4.07, 4.06], [6.91, 5.31, 3.08], [3.19, 6.15, 3.83], [5.86, 1.91, 10.14], [3.87, 7.86, 7.03], [12.53, 8.34, 3.13], [4.79, 9.31, 9.19], [3.08, 13.42, 11.03], [0.76, 13.49, 3.55], [10.54, 13.21, 13.7], [14.42, 4.02, 5.48], [11.53, 13.41, 9.69], [2.77, 2.68, 10.54], [9.31, 9.68, 11.73], [7.6, 13.37, 11.66], [11.24, 6.19, 6.56], [8.66, 1.56, 11.33], [4.82, 13.38, 4.61], [7.27, 6.78, 6.93], [11.84, 2.42, 8.63]]}}, "density": {"method": "The volume that VASP's r²SCAN+rVV10 gave after the learned potential's quench.", "known_error": "It was about 4% under the measured density in 32 chalcogenide glasses and films.", "g_per_cm3": 4.9}, "thermal_conductivity": {"method": "Calculated by the harmonic theory of Allen and Feldman, in r²SCAN+rVV10 without spin, by our plane-wave PAW DFT code. That relaxed the cell's atoms again at its volume, to 0.003 eV/Å, and found its force constants by perturbation theory, at 300 eV and Γ. They were interpolated to 4×4×4 wavevectors, with the long-ranged forces of the Born charges. A mode's diffusivity sums its couplings to the others by the heat flux, and we gave that sum's delta function a Gaussian's standard deviation of 0.35 meV, which is four spacings of the lower half of the modes. The modes have Bose–Einstein statistics, and the structure is frozen at every temperature. Anharmonicity, the long free paths of sound waves, any electrons' heat and a film's interfaces are left out.", "known_error": "It usually reads low, and it failed its check on changes. For about 35 chalcogenide glasses and films at room temperature, it gave a median of about 0.75 of the measured value, and 0.6 to 1.15 for eight in ten. Most bulk selenides read about 0.7, as did Ge₂Sb₂Te₅, the best-measured film, while one laboratory's films and two Te-rich glasses mostly read high. It followed the changes among bulk Ge–Ga–Se glasses, but among like tellurides it did worse than assuming none. Other temperatures are unchecked, and many such glasses soften or crystallise below 600 K.", "at_300_k_w_per_m_k": 0.13, "along_x_y_and_z_at_300_k_w_per_m_k": [0.131, 0.149, 0.112], "by_temperature_w_per_m_k": {"100 K": 0.121, "150 K": 0.126, "200 K": 0.128, "250 K": 0.13, "300 K": 0.13, "400 K": 0.131, "500 K": 0.131, "600 K": 0.131}}, "dielectric_response": {"method": "Perturbation theory in r²SCAN+rVV10 by our DFT code, on one shifted k-point, with the ions' part from the harmonic modes at Γ. One soft mode can dominate that part in a cell.", "known_error": "These weren't checked against measurements, and defect levels in a quenched cell's gap can inflate them. In 99 chalcogenide cells the electronic constant was a median 6% above that of a method in VASP, and the static one 9%. In this cell, the program warned that the k-points may be too few for this response.", "electronic_dielectric_constant": 11.5, "static_dielectric_constant": 26.8, "mean_born_charges_e": {"Ge": 2.41, "S": -2.08, "Sb": 3.07, "Te": -0.91}}, "run_times": ["r²SCAN+rVV10 relaxation, perturbation theory with a field and Allen–Feldman sums in our DFT code (98 atoms): 1,039 s on 16 vCPUs (AMD EPYC)."]}